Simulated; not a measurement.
{"formula": "Sr3GaN3", "space_group": "P6_3/m", "property": "point defect", "of": {"defect": "N on Ga's site"}, "method": {"name": "HSE06 supercell at one k-point, with the atoms held where r²SCAN left them after a search in PBEsol, and corrected for its size", "program": "VASP 6.6.1, with our DFT code for the band gap and the permittivities, and pydefect 0.10.1 for the correction"}, "notes": ["Charges from +2 to −2 were calculated, in a supercell of 84 atoms whose images lie 10.8 Å apart. There, at one mean-value k-point, away from Γ, VASP relaxed 17 defect structures with PBEsol, and then, with r²SCAN, the best at each charge that the defect held. A relaxation stops, often at its first step in the second functional, once it is predicted to gain under 4 meV more in the first or 8 meV in the second, and that gain is counted. One that runs out of steps may have up to 50 meV left. The size correction (after Kumagai and Oba) uses a static permittivity of 13.7 to 14.3 by axis.", "Only the nearest neighbours are listed, so longer bonds may be left out."], "caution": "Some of these results are doubtful; see the notes after them.", "values": {"host_band_gap_eV": 1.42, "stable_charges": [2, 0], "further_charges_may_be_stable": true, "transition_levels": [{"charges": "+2/0", "above_valence_band_eV": 1.34, "below_conduction_band_eV": 0.09}]}, "structure": {"cell": {"a": 7.57, "c": 5.408}, "sites": [["Sr", "6h", 0.358, 0.0719, 0.25], ["Ga", "2c", "1/3", "2/3", 0.25], ["N", "6h", 0.0956, 0.693, 0.25]], "relaxed_in": "r²SCAN", "starting_structure": "a measured one from the Crystallography Open Database"}, "ground_state": {"method": "r²SCAN", "program": "our DFT code", "energy_above_hull_meV_per_atom": 0, "magnetic_order": "none"}, "notes_on_the_results": {"notes": ["VASP then ran HSE06 on four of the defect's structures and on the perfect cell, with the atoms held. Those are the states that were stable in r²SCAN or might become so, and the hybrid hasn't tested any other charge. The valence-band top is the perfect cell's highest level, moved by r²SCAN's step from its k-point to the true top, and the gap of 1.4 eV is HSE06's by our DFT code.", "As the Fermi level rises through the gap, the defect's charge goes from +2 to 0. (+2/0) lies 1.34 eV above the valence-band top and 0.09 eV below the conduction-band bottom. It takes more than one electron at once, but there the charge +1 lies 0.02 eV higher by a hydrogen-like estimate, so near that a negative U isn't shown. No negative state was found to be stable in the gap (though the crossing (0/−1) lies only 0.45 eV inside the conduction band).", "Counting from the valence-band top, the study from r²SCAN's energies, in the same gap, has (+2/0) at 1.22 eV.", "At a charge of +2, it has 3 N at 1.36 Å, where Ga had 3 N at 1.91 Å. At a charge of 0, it has 2 N at 1.33 Å, where Ga had 3 N at 1.91 Å (of which 1 N is now 3.09 Å away), and lies 0.9 Å off the site.", "At a charge of +1, HSE06 leaves a force of 0.7 eV/Å, net of any in the perfect cell, on an atom of a localised state that misses being stable by 0.25 eV, so that state might gain up to some tenths of an eV by relaxing.", "The remaining notes are on the crystal's structure and ground state.", "At its size, the gap in r²SCAN is typically 20 to 40% too narrow, by our tests, and can be under half the real one."], "on_the_method": {"known_error": "This sort of defect wasn't checked systematically, but donors' levels deeper than 0.1 eV were 0.3 eV from measured ones on average, and anion vacancies' 0.5 eV."}}, "run_times": {"this_property": ["Our DFT code, r²SCAN single point (14 atoms, 45 k-points): 5 s on 4 vCPUs (Intel Xeon 6975P-C).", "Our DFT code, HSE06 single point with band energies (14 atoms, 80 k-points, bands at 1 k-point): 49 s on 16 vCPUs (AMD EPYC).", "Our DFT code, r²SCAN single point with band energies (14 atoms, 96 k-points, bands at 4 k-points): 10 s on 4 vCPUs (AMD EPYC).", "Our DFT code, r²SCAN DFPT Γ-point phonons, permittivity and Born charges with their ground state (14 atoms, 96 k-points, further k-points of its own for the field's response): 2.0 min on 4 vCPUs (AMD EPYC 9R45).", "pydefect, finite-size charge corrections, 21 runs: 2 to 4 s each on 4 vCPUs (AMD EPYC), summing to 55 s.", "Its runs, timed or not, include those on the perfect crystal, and the semilocal search for the defect's structures."]}}